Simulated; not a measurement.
{"formula": "SrOsO3", "space_group": "Pnma", "property": "Mössbauer parameters", "of": {"nucleus": "189Os"}, "method": {"name": "r²SCAN", "program": "dft", "known_error": "In our tests its isomer shifts missed 5 measured ones by 0.18 mm/s on average, of a range of 5.3."}, "notes": ["The parameters are for atoms at rest. They are calculated with harder PAW data than usual. Velocities are for the γ ray of 36.2 keV.", "The hyperfine field rests on the calculated magnetic order, leaves out its orbital and dipolar parts, which can be as large, and isn't given as a value. It has hardly been tested at this nucleus, and may be several times off.", "The isomer shift is against a source of ¹⁸⁹Ir, from the density at the nucleus by a straight line that is fitted to the measured shifts of 5 sites. So few sites, none of them in an alloy, make the known error itself unsure, and three of them are complex ions, which we calculated in salts of our own choice. We haven't compared this nucleus's calculated couplings with measured ones.", "Spin–orbit coupling is left out, which can move the gradients at and beside Os. In our tests it moved some heavy elements' by next to nothing, and Bi's in Bi₂Se₃ by over half.", "The remaining notes are on the crystal's structure and ground state.", "A real form can lie above another if it is made at high pressure or temperature. DFT can also misrank two forms, as r²SCAN puts rutile above anatase, and hcp Co above bcc.", "Without a U, r²SCAN can turn an insulating oxide or halide with moments into a metal.", "The magnetic orders were compared without spin–orbit coupling, which is strong on Os, and can change which is lowest.", "r²SCAN can give a metal moments that are too large, or that the real one lacks, and can choose the wrong order."], "caution": "Some of these results are doubtful; see the notes after them.", "structure": {"cell": {"a": 5.563, "b": 7.905, "c": 5.608}, "sites": [["Sr", "4c", 0.0263, 0.25, 0.4964], ["Os", "4a", 0, 0, 0], ["O", "4c", 0.4957, 0.25, 0.5606], ["O", "8d", 0.2176, 0.5312, 0.7179]], "relaxed_in": "r²SCAN", "starting_structure": "a calculated one from the Materials Project"}, "values": {"sites": {"Os": {"isomer_shift_mm_per_s": 1.27, "quadrupole_coupling_mm_per_s": null, "contact_hyperfine_field_T": null}}}, "ground_state": {"method": "r²SCAN", "program": "dft", "energy_above_hull_meV_per_atom": 70, "magnetic_order": "ferromagnetic"}, "notes_on_the_results": {"notes": ["At Os the quadrupole coupling comes out as 1.23 mm/s in size. That isn't given as a value, since a coarser mesh of k-points changes it by 0.59 mm/s.", "At Os the calculation gives a contact hyperfine field of −67.8 T, counted as positive along the crystal's net spin moment.", "The remaining notes are on the crystal's structure and ground state.", "Another structure of this formula, one from Alexandria in space group C2/m, lies 68 meV per atom below the crystal.", "Spin–orbit coupling takes the ground state's density of states at the Fermi level from 0.22 to 0.30 per eV per atom.", "By the formula's charges, its Os has four 5d electrons, and in an octahedron spin–orbit coupling usually leaves such an ion with no moment (J = 0). So the real crystal may well have no moments on Os, and no order of them. In our tests K₂OsBr₆ and Ba₂YIrO₆ kept their moments even with the coupling, though both are really non-magnetic (Warzanowski et al., doi:10.1103/PhysRevB.108.125120, 2023; and Hammerath et al., arXiv:1707.06027, 2017)."]}, "run_times": {"this_property": ["r²SCAN single point with electric field gradients, 2 runs (20 atoms, spin-polarised, 800 eV cutoff): 65 s (350 k-points) and 2.4 min (768 k-points) on 16 vCPUs (AMD EPYC)."]}}